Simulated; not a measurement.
{"formula": "Ca2AcPaSb4", "space_group": "P2/m", "property": "electric field gradients and quadrupole couplings", "method": {"name": "r²SCAN+rVV10", "program": "dft", "known_error": "In our tests on 74 crystals, 83 quadrupole couplings of various elements lay typically 10% from the measured ones, and within 25% four times in five, though small ones can be far off."}, "notes": ["The gradients are for atoms at rest. Vzz is the tensor's principal value of largest size. A coupling is the size of eQVzz/h, for the isotope's tabulated quadrupole moment Q (Stone, IAEA, INDC(NDS)-0833, 2021). A site's number counts its element's sites in the structure's order.", "Spin–orbit coupling is left out, which can move the gradients at and beside Pa and Sb. In our tests it moved some heavy elements' by next to nothing, and Bi's in Bi₂Se₃ by over half.", "We haven't compared a gradient at Ac with measurement, so the known error doesn't cover it.", "The remaining notes are on the crystal's structure and ground state.", "Few compounds of Pa have been made, so a missing competing phase is likelier than usual.", "The ground state's two gaps alone don't show whether spin–orbit coupling has inverted the bands."], "caution": "Some of these results are doubtful; see the notes after them.", "structure": {"cell": {"a": 7.761, "b": 4.581, "c": 7.943, "beta": 109.72}, "sites": [["Ca", "1a", 0, 0, 0], ["Ca", "1f", 0, 0.5, 0.5], ["Ac", "1e", 0.5, 0.5, 0], ["Pa", "1g", 0.5, 0, 0.5], ["Sb", "2m", 0.2515, 0, 0.7283], ["Sb", "2n", 0.2614, 0.5, 0.2721]], "relaxed_in": "r²SCAN+rVV10", "starting_structure": "a calculated one from the Alexandria database"}, "values": {"sites": {"Ca1": {"Vzz_1e21_V_per_m2": 0.3, "asymmetry": 0.21, "isotope": "43Ca", "quadrupole_coupling_size_MHz": 0.3, "highest_NQR_line_MHz": 0.064}, "Ca2": {"Vzz_1e21_V_per_m2": 0.31, "asymmetry": 0.3, "isotope": "43Ca", "quadrupole_coupling_size_MHz": 0.309, "highest_NQR_line_MHz": 0.066}, "Ac": {"Vzz_1e21_V_per_m2": 6.92, "asymmetry": 0.59}, "Pa": {"Vzz_1e21_V_per_m2": null}, "Sb1": {"Vzz_1e21_V_per_m2": -2.45, "asymmetry": 0.57, "Vzz_axis": "along b", "isotope": "121Sb", "quadrupole_coupling_size_MHz": 32.1, "highest_NQR_line_MHz": 9.12}, "Sb2": {"Vzz_1e21_V_per_m2": -3.81, "asymmetry": 0.54, "Vzz_axis": "along its bonds to Ac and Ca", "isotope": "121Sb", "quadrupole_coupling_size_MHz": 50.1, "highest_NQR_line_MHz": 14.3}}}, "ground_state": {"method": "r²SCAN+rVV10", "program": "dft", "energy_above_hull_meV_per_atom": 48, "magnetic_order": "none"}, "notes_on_the_results": {"notes": ["In 10²¹ V/m², Vzz comes out as −11.1 (asymmetry 0.84) at Pa. That isn't given as a value, since the f shell may be partly filled, and this calculation can't be relied on for which of its orbitals are filled.", "By Löwdin's projections, Sb1's p orbital along the axis of Vzz holds 1.31 electrons, and the two across it 1.28 each on average; Sb2's p orbital along the axis of Vzz holds 1.30 electrons, and the two across it 1.26 each on average. These counts move charge from anions to cations, so they compare only between sites with like neighbours, and to about 0.03 electron. In our tests an imbalance of under 0.2 electron followed the gradient poorly.", "Where the asymmetry is near 1, Vzz's sign and axis say little.", "The remaining notes are on the crystal's structure and ground state.", "In r²SCAN+rVV10, a gap as narrow as this crystal's is often half the real one, or less."]}, "run_times": {"this_property": ["r²SCAN+rVV10 single point with electric field gradients (8 atoms, 128 k-points): 59 s on 4 vCPUs (Intel Xeon).", "r²SCAN+rVV10 single point (8 atoms, 128 k-points): 65 s on 4 vCPUs (Intel Xeon).", "Together these used 8.3 vCPU-minutes."]}}